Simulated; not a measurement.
{"material": "monolayer SnS on Al(100)", "family": "contacts to monolayer semiconductors", "design": {"channel": "SnS", "contact": "Al", "face": "(100)"}, "system": "monolayer SnS on Al(100)", "channel": "SnS", "contact": "Al", "contact_structure": "fcc", "contact_face": "(100)", "method": "One unstrained sheet on a slab of the contact, relaxed in r²SCAN+rVV10 by our DFT code, with 0.1 eV of Gaussian smearing, from a structure that the learned potential PET-MAD had chosen and relaxed. The free sheet's HSE06 band edges, with spin–orbit shifts from r²SCAN in VASP, are placed by the electrostatic potential at the sheet's innermost atoms. The values are the cells' weighted mean.", "check_against_measurements": {"summary": "Against published spectra of 18 monolayers on clean conductors (such as those of Bruix et al.), hole barriers were 0.20 eV off (root mean square, and 0.64 at worst), and the change from one channel to another 0.13 eV off, while three monolayer transistors' electron barriers (Xing et al. and Liu et al.) were 0.16 to 0.63 eV under the calculated ones. The change from one contact to another is much less sure: in those spectra it was 0.23 eV off, no better than predicting no change (0.20), and in devices, mostly of thicker flakes that were calculated as one sheet, it was 0.34 eV off against 0.42, a gain that rests on one laboratory's series, with only 5 of 14 large calculated changes measured at half their size or more. One more measured contact gave no result, as its relaxation didn't settle. A later comparison, with one spectrum each of MoSSe, WSSe, PtTe₂, phosphorene, arsenene and PbI₂ (such as that of Sakano et al.), was worse: their hole barriers were 0.38 eV off (0.73 for phosphorene), and a change of channel 0.41 eV, against 0.73 for predicting none. Beyond those, only the dichalcogenides of Mo and W, PtSe₂, InSe and GaSe were compared. The other properties, the metallic compounds and most of the other contacts weren't.", "properties": {"electron barrier": {"bar": "missed, with an error of 0.23 eV in a change of contact in spectra, against 0.20 for predicting no change, though it met the bar in devices and, over all the spectra, for a change of channel", "least_change_taken_as_resolved": "0.45 eV"}, "hole barrier": {"bar": "missed, with an error of 0.23 eV in a change of contact in spectra, against 0.20 for predicting no change, though it met the bar in devices and, over all the spectra, for a change of channel", "least_change_taken_as_resolved": "0.45 eV"}}, "failed": {"a barrier's change between two contacts, against spectra": "an error in a change of 0.23 eV, against a bar of 0.40 and 0.20 for predicting no change, though it beat that against devices"}}, "limits": "This is an ideal, clean and static contact to an undoped sheet, unlike a metal that is evaporated straight onto one. The free sheet's edges are moved rigidly, which leaves out the contact's screening of the gap and the mixing of their states. Barriers read from transistors can be far lower. Only pure Fe, Co and Ni have spin, and no charge density wave is looked for, though a contact's free top layer can relax into one. The sheet can shift one thin slab's work function by up to about 0.3 eV.", "definitions": "The electron barrier is the sheet's conduction edge less the Fermi level, and the hole barrier the Fermi level less its valence edge. The spacing is between the two facing planes of atoms. The work of separation parts the two without letting either relax.", "free_sheet": {"structure": "puckered", "lattice_A": [3.959, 4.351], "ionisation_energy_eV": 5.134, "electron_affinity_eV": 2.996}, "values": {"electron_barrier_eV": 0.954, "hole_barrier_eV": 1.184, "work_function_of_slab_underside_eV": 4.439, "vacuum_level_change_on_adding_sheet_eV": -0.332, "rigid_work_of_separation_J_per_m2": 0.526, "spacing_between_outer_planes_A": 2.923}, "cells": [{"contact_thickness": "5 planes", "contact_strains": [0.0184, 0.0006], "area_A2": 137.8, "weight": 0.5, "values": {"electron_barrier_eV": 0.968, "hole_barrier_eV": 1.17, "work_function_of_slab_underside_eV": 4.477, "vacuum_level_change_on_adding_sheet_eV": -0.349, "rigid_work_of_separation_J_per_m2": 0.531, "spacing_between_outer_planes_A": 2.912}, "largest_force_eV_per_A": 0.025, "structure_from_learned_potential": {"cell_A": [[7.919, 4.351, 0.0], [-7.919, 13.052, 0.0], [0.0, 0.0, 27.913]], "symbols": ["Sn", "Sn", "S", "S", "Sn", "Sn", "S", "S", "Sn", "Sn", "S", "S", "Sn", "Sn", "S", "S", "Sn", "Sn", "S", "S", "Sn", "Sn", "S", "S", "Sn", "Sn", "S", "S", "Sn", "Sn", "S", "S", "Al", "Al", "Al", "Al", "Al", "Al", "Al", "Al", "Al", "Al", "Al", "Al", "Al", "Al", "Al", "Al", "Al", "Al", "Al", "Al", "Al", "Al", "Al", "Al", "Al", "Al", "Al", "Al", "Al", "Al", "Al", "Al", "Al", "Al", "Al", "Al", "Al", "Al", "Al", "Al", "Al", "Al", "Al", "Al", "Al", "Al", "Al", "Al", "Al", "Al", "Al", "Al", "Al", "Al", "Al", "Al", "Al", "Al", "Al", "Al", "Al", "Al", "Al", "Al", "Al", "Al", "Al", "Al", "Al", "Al", "Al", "Al", "Al", "Al", "Al", "Al", "Al", "Al", "Al", "Al", "Al", "Al", "Al", "Al", "Al"], "positions_A": [[-4.392, 23.871, 17.819], [-2.465, 26.017, 20.827], [-4.441, 24.25, 20.424], [-2.461, 26.458, 18.253], [-4.464, 28.169, 17.982], [-2.483, 30.364, 20.869], [-4.481, 28.602, 20.539], [-2.5, 30.692, 18.272], [-0.5, 15.138, 17.909], [1.431, 17.285, 20.913], [-0.546, 15.519, 20.531], [1.409, 17.622, 18.322], [-0.538, 19.403, 17.94], [1.459, 21.588, 20.87], [-0.549, 19.863, 20.499], [1.46, 21.97, 18.294], [-0.491, 23.726, 17.867], [1.46, 26.042, 20.659], [-0.489, 24.271, 20.436], [1.472, 26.474, 17.969], [-0.561, 28.354, 17.831], [1.489, 30.328, 20.886], [-0.495, 28.603, 20.454], [1.479, 30.743, 18.325], [3.395, 19.382, 17.807], [5.37, 21.588, 20.826], [3.415, 19.83, 20.454], [5.399, 21.986, 18.211], [3.421, 23.785, 17.829], [5.384, 25.994, 20.861], [3.417, 24.266, 20.418], [5.43, 26.361, 18.291], [-4.186, 7.927, 15.07], [-4.664, 10.75, 15.066], [-5.128, 13.577, 15.015], [0.013, -0.008, 15.021], [-0.431, 2.823, 15.102], [-0.942, 5.609, 15.012], [-1.415, 8.462, 15.055], [-1.86, 11.268, 15.018], [-2.35, 14.073, 15.084], [2.351, 3.361, 15.077], [1.856, 6.153, 15.008], [1.371, 8.936, 15.267], [0.96, 11.773, 15.028], [0.452, 14.569, 15.038], [5.154, 3.836, 15.134], [4.688, 6.654, 15.016], [4.184, 9.431, 15.003], [2.562, 10.621, 13.057], [2.096, 13.436, 13.057], [-6.288, 11.9, 13.057], [-1.164, 15.739, 13.057], [6.288, 5.502, 13.057], [-2.096, 3.967, 13.057], [-2.562, 6.782, 13.057], [-3.028, 9.597, 13.057], [-3.494, 12.412, 13.057], [1.164, 1.664, 13.057], [0.699, 4.479, 13.057], [0.233, 7.294, 13.057], [-0.233, 10.109, 13.057], [-0.699, 12.924, 13.057], [3.959, 2.175, 13.057], [3.494, 4.99, 13.057], [3.028, 7.806, 13.057], [1.397, 8.957, 11.043], [0.932, 11.772, 11.043], [0.466, 14.587, 11.043], [-2.329, 14.076, 11.043], [5.124, 3.839, 11.043], [4.658, 6.654, 11.043], [4.192, 9.469, 11.043], [-4.192, 7.934, 11.043], [-4.658, 10.749, 11.043], [0.0, 0.0, 11.043], [-0.466, 2.815, 11.043], [-0.932, 5.63, 11.043], [-1.397, 8.445, 11.043], [-1.863, 11.26, 11.043], [-5.124, 13.564, 11.043], [2.329, 3.327, 11.043], [1.863, 6.142, 11.043], [0.233, 7.294, 9.019], [-0.233, 10.109, 9.019], [-0.699, 12.924, 9.019], [-3.494, 12.412, 9.019], [3.959, 2.175, 9.019], [3.494, 4.99, 9.019], [3.028, 7.806, 9.019], [2.562, 10.621, 9.019], [2.096, 13.436, 9.019], [-1.164, 15.739, 9.019], [6.288, 5.502, 9.019], [-2.096, 3.967, 9.019], [-2.562, 6.782, 9.019], [-3.028, 9.597, 9.019], [-6.288, 11.9, 9.019], [1.164, 1.664, 9.019], [0.699, 4.479, 9.019], [-0.932, 5.63, 7.0], [-1.397, 8.445, 7.0], [-1.863, 11.26, 7.0], [-4.658, 10.749, 7.0], [-5.124, 13.564, 7.0], [2.329, 3.327, 7.0], [1.863, 6.142, 7.0], [1.397, 8.957, 7.0], [0.932, 11.772, 7.0], [-2.329, 14.076, 7.0], [5.124, 3.839, 7.0], [4.658, 6.654, 7.0], [4.192, 9.469, 7.0], [-4.192, 7.934, 7.0], [0.466, 14.587, 7.0], [0.0, 0.0, 7.0], [-0.466, 2.815, 7.0]]}, "structure_after_dft": {"cell_A": [[7.919, 4.351, 0.0], [-7.919, 13.052, 0.0], [0.0, 0.0, 27.913]], "symbols": ["Sn", "Sn", "S", "S", "Sn", "Sn", "S", "S", "Sn", "Sn", "S", "S", "Sn", "Sn", "S", "S", "Sn", "Sn", "S", "S", "Sn", "Sn", "S", "S", "Sn", "Sn", "S", "S", "Sn", "Sn", "S", "S", "Al", "Al", "Al", "Al", "Al", "Al", "Al", "Al", "Al", "Al", "Al", "Al", "Al", "Al", "Al", "Al", "Al", "Al", "Al", "Al", "Al", "Al", "Al", "Al", "Al", "Al", "Al", "Al", "Al", "Al", "Al", "Al", "Al", "Al", "Al", "Al", "Al", "Al", "Al", "Al", "Al", "Al", "Al", "Al", "Al", "Al", "Al", "Al", "Al", "Al", "Al", "Al", "Al", "Al", "Al", "Al", "Al", "Al", "Al", "Al", "Al", "Al", "Al", "Al", "Al", "Al", "Al", "Al", "Al", "Al", "Al", "Al", "Al", "Al", "Al", "Al", "Al", "Al", "Al", "Al", "Al", "Al", "Al", "Al", "Al"], "positions_A": [[-4.456, 23.863, 17.912], [-2.495, 25.979, 20.887], [-4.475, 24.219, 20.521], [-2.505, 26.397, 18.314], [-4.486, 28.131, 18.013], [-2.489, 30.346, 20.872], [-4.491, 28.605, 20.562], [-2.5, 30.701, 18.282], [-0.512, 15.12, 17.97], [1.443, 17.304, 20.892], [-0.532, 15.536, 20.567], [1.433, 17.674, 18.305], [-0.53, 19.457, 17.981], [1.472, 21.616, 20.896], [-0.532, 19.885, 20.542], [1.462, 21.996, 18.323], [-0.503, 23.762, 17.946], [1.454, 26.021, 20.733], [-0.513, 24.25, 20.523], [1.454, 26.402, 18.08], [-0.562, 28.242, 17.898], [1.461, 30.302, 20.927], [-0.522, 28.577, 20.509], [1.467, 30.723, 18.367], [3.432, 19.454, 17.9], [5.398, 21.618, 20.859], [3.436, 19.863, 20.521], [5.422, 22.018, 18.26], [3.428, 23.813, 17.904], [5.398, 25.998, 20.886], [3.417, 24.261, 20.486], [5.416, 26.376, 18.32], [-4.191, 7.934, 15.042], [-4.658, 10.752, 15.034], [-5.141, 13.564, 14.996], [0.013, -0.007, 14.994], [-0.457, 2.819, 15.064], [-0.936, 5.626, 14.995], [-1.421, 8.468, 15.019], [-1.855, 11.263, 15.006], [-2.357, 14.055, 15.039], [2.339, 3.35, 15.039], [1.85, 6.14, 14.992], [1.389, 8.938, 15.158], [0.96, 11.784, 15.021], [0.453, 14.579, 15.009], [5.147, 3.849, 15.074], [4.667, 6.661, 15.002], [4.202, 9.436, 14.989], [2.562, 10.621, 13.025], [2.096, 13.436, 13.025], [-6.288, 11.9, 13.025], [-1.164, 15.739, 13.025], [6.288, 5.502, 13.025], [-2.096, 3.967, 13.025], [-2.562, 6.782, 13.025], [-3.028, 9.597, 13.025], [-3.494, 12.412, 13.025], [1.164, 1.664, 13.025], [0.699, 4.479, 13.025], [0.233, 7.294, 13.025], [-0.233, 10.109, 13.025], [-0.699, 12.924, 13.025], [3.959, 2.175, 13.025], [3.494, 4.99, 13.025], [3.028, 7.806, 13.025], [1.397, 8.957, 11.019], [0.932, 11.772, 11.019], [0.466, 14.587, 11.019], [-2.329, 14.076, 11.019], [5.124, 3.839, 11.019], [4.658, 6.654, 11.019], [4.192, 9.469, 11.019], [-4.192, 7.934, 11.019], [-4.658, 10.749, 11.019], [0.0, 0.0, 11.019], [-0.466, 2.815, 11.019], [-0.932, 5.63, 11.019], [-1.397, 8.445, 11.019], [-1.863, 11.26, 11.019], [-5.124, 13.564, 11.019], [2.329, 3.327, 11.019], [1.863, 6.142, 11.019], [0.233, 7.294, 9.013], [-0.233, 10.109, 9.013], [-0.699, 12.924, 9.013], [-3.494, 12.412, 9.013], [3.959, 2.175, 9.013], [3.494, 4.99, 9.013], [3.028, 7.806, 9.013], [2.562, 10.621, 9.013], [2.096, 13.436, 9.013], [-1.164, 15.739, 9.013], [6.288, 5.502, 9.013], [-2.096, 3.967, 9.013], [-2.562, 6.782, 9.013], [-3.028, 9.597, 9.013], [-6.288, 11.9, 9.013], [1.164, 1.664, 9.013], [0.699, 4.479, 9.013], [-0.932, 5.63, 6.999], [-1.397, 8.445, 6.999], [-1.863, 11.26, 6.999], [-4.658, 10.749, 6.999], [-5.124, 13.564, 6.999], [2.329, 3.327, 6.999], [1.863, 6.142, 6.999], [1.397, 8.957, 6.999], [0.932, 11.772, 6.999], [-2.329, 14.076, 6.999], [5.124, 3.839, 6.999], [4.658, 6.654, 6.999], [4.192, 9.469, 6.999], [-4.192, 7.934, 6.999], [0.466, 14.587, 6.999], [0.0, 0.0, 6.999], [-0.466, 2.815, 6.999]]}}, {"contact_thickness": "6 planes", "contact_strains": [0.0184, 0.0006], "area_A2": 137.8, "weight": 0.5, "values": {"electron_barrier_eV": 0.94, "hole_barrier_eV": 1.197, "work_function_of_slab_underside_eV": 4.402, "vacuum_level_change_on_adding_sheet_eV": -0.314, "rigid_work_of_separation_J_per_m2": 0.521, "spacing_between_outer_planes_A": 2.934}, "largest_force_eV_per_A": 0.008, "structure_from_learned_potential": {"cell_A": [[7.919, 4.351, 0.0], [-7.919, 13.052, 0.0], [0.0, 0.0, 29.877]], "symbols": ["Sn", "Sn", "S", "S", "Sn", "Sn", "S", "S", "Sn", "Sn", "S", "S", "Sn", "Sn", "S", "S", "Sn", "Sn", "S", "S", "Sn", "Sn", "S", "S", "Sn", "Sn", "S", "S", "Sn", "Sn", "S", "S", "Al", "Al", "Al", "Al", "Al", "Al", "Al", "Al", "Al", "Al", "Al", "Al", "Al", "Al", "Al", "Al", "Al", "Al", "Al", "Al", "Al", "Al", "Al", "Al", "Al", "Al", "Al", "Al", "Al", "Al", "Al", "Al", "Al", "Al", "Al", "Al", "Al", "Al", "Al", "Al", "Al", "Al", "Al", "Al", "Al", "Al", "Al", "Al", "Al", "Al", "Al", "Al", "Al", "Al", "Al", "Al", "Al", "Al", "Al", "Al", "Al", "Al", "Al", "Al", "Al", "Al", "Al", "Al", "Al", "Al", "Al", "Al", "Al", "Al", "Al", "Al", "Al", "Al", "Al", "Al", "Al", "Al", "Al", "Al", "Al", "Al", "Al", "Al", "Al", "Al", "Al", "Al", "Al", "Al", "Al", "Al", "Al", "Al", "Al", "Al", "Al", "Al"], "positions_A": [[2.556, 12.792, 19.86], [4.482, 14.978, 22.874], [2.523, 13.204, 22.488], [4.474, 15.322, 20.279], [2.536, 17.125, 19.912], [4.534, 19.295, 22.841], [2.522, 17.566, 22.473], [4.526, 19.684, 20.27], [6.509, 4.078, 19.79], [8.454, 6.29, 22.824], [6.501, 4.544, 22.386], [8.494, 6.672, 20.25], [6.582, 8.547, 19.821], [8.515, 10.638, 22.856], [6.534, 8.879, 22.441], [8.504, 11.073, 20.288], [6.506, 12.787, 19.982], [8.489, 14.996, 22.855], [6.485, 13.238, 22.536], [8.473, 15.311, 20.261], [6.465, 17.054, 19.788], [8.45, 19.283, 22.771], [6.489, 17.531, 22.414], [8.48, 19.676, 20.148], [10.49, 8.393, 19.855], [12.46, 10.666, 22.648], [10.493, 8.904, 22.43], [12.465, 11.098, 19.964], [10.419, 12.935, 19.839], [12.458, 14.953, 22.877], [10.477, 13.223, 22.456], [12.452, 15.346, 20.304], [-4.208, 7.92, 17.007], [-4.641, 10.737, 17.006], [-5.088, 13.564, 17.068], [0.021, 0.007, 16.979], [-0.491, 2.778, 16.998], [-0.917, 5.617, 17.05], [-1.392, 8.44, 17.046], [-1.859, 11.26, 16.975], [-2.311, 14.107, 17.05], [2.32, 3.294, 16.982], [1.84, 6.15, 17.009], [1.408, 8.965, 17.007], [0.917, 11.782, 17.046], [0.495, 14.601, 17.118], [5.111, 3.852, 16.98], [4.616, 6.651, 17.246], [4.222, 9.475, 16.996], [2.562, 10.621, 15.033], [2.096, 13.436, 15.033], [-6.288, 11.9, 15.033], [-1.164, 15.739, 15.033], [6.288, 5.502, 15.033], [-2.096, 3.967, 15.033], [-2.562, 6.782, 15.033], [-3.028, 9.597, 15.033], [-3.494, 12.412, 15.033], [1.164, 1.664, 15.033], [0.699, 4.479, 15.033], [0.233, 7.294, 15.033], [-0.233, 10.109, 15.033], [-0.699, 12.924, 15.033], [3.959, 2.175, 15.033], [3.494, 4.99, 15.033], [3.028, 7.806, 15.033], [1.397, 8.957, 13.041], [0.932, 11.772, 13.041], [0.466, 14.587, 13.041], [-2.329, 14.076, 13.041], [5.124, 3.839, 13.041], [4.658, 6.654, 13.041], [4.192, 9.469, 13.041], [-4.192, 7.934, 13.041], [-4.658, 10.749, 13.041], [0.0, 0.0, 13.041], [-0.466, 2.815, 13.041], [-0.932, 5.63, 13.041], [-1.397, 8.445, 13.041], [-1.863, 11.26, 13.041], [-5.124, 13.564, 13.041], [2.329, 3.327, 13.041], [1.863, 6.142, 13.041], [0.233, 7.294, 11.023], [-0.233, 10.109, 11.023], [-0.699, 12.924, 11.023], [-3.494, 12.412, 11.023], [3.959, 2.175, 11.023], [3.494, 4.99, 11.023], [3.028, 7.806, 11.023], [2.562, 10.621, 11.023], [2.096, 13.436, 11.023], [-1.164, 15.739, 11.023], [6.288, 5.502, 11.023], [-2.096, 3.967, 11.023], [-2.562, 6.782, 11.023], [-3.028, 9.597, 11.023], [-6.288, 11.9, 11.023], [1.164, 1.664, 11.023], [0.699, 4.479, 11.023], [-0.932, 5.63, 9.017], [-1.397, 8.445, 9.017], [-1.863, 11.26, 9.017], [-4.658, 10.749, 9.017], [-5.124, 13.564, 9.017], [2.329, 3.327, 9.017], [1.863, 6.142, 9.017], [1.397, 8.957, 9.017], [0.932, 11.772, 9.017], [-2.329, 14.076, 9.017], [5.124, 3.839, 9.017], [4.658, 6.654, 9.017], [4.192, 9.469, 9.017], [-4.192, 7.934, 9.017], [0.466, 14.587, 9.017], [0.0, 0.0, 9.017], [-0.466, 2.815, 9.017], [-2.096, 3.967, 7.0], [-2.562, 6.782, 7.0], [-3.028, 9.597, 7.0], [2.096, 13.436, 7.0], [-6.288, 11.9, 7.0], [1.164, 1.664, 7.0], [0.699, 4.479, 7.0], [0.233, 7.294, 7.0], [-0.233, 10.109, 7.0], [-3.494, 12.412, 7.0], [3.959, 2.175, 7.0], [3.494, 4.99, 7.0], [3.028, 7.806, 7.0], [2.562, 10.621, 7.0], [-0.699, 12.924, 7.0], [-1.164, 15.739, 7.0], [6.288, 5.502, 7.0]]}, "structure_after_dft": {"cell_A": [[7.919, 4.351, 0.0], [-7.919, 13.052, 0.0], [0.0, 0.0, 29.877]], "symbols": ["Sn", "Sn", "S", "S", "Sn", "Sn", "S", "S", "Sn", "Sn", "S", "S", "Sn", "Sn", "S", "S", "Sn", "Sn", "S", "S", "Sn", "Sn", "S", "S", "Sn", "Sn", "S", "S", "Sn", "Sn", "S", "S", "Al", "Al", "Al", "Al", "Al", "Al", "Al", "Al", "Al", "Al", "Al", "Al", "Al", "Al", "Al", "Al", "Al", "Al", "Al", "Al", "Al", "Al", "Al", "Al", "Al", "Al", "Al", "Al", "Al", "Al", "Al", "Al", "Al", "Al", "Al", "Al", "Al", "Al", "Al", "Al", "Al", "Al", "Al", "Al", "Al", "Al", "Al", "Al", "Al", "Al", "Al", "Al", "Al", "Al", "Al", "Al", "Al", "Al", "Al", "Al", "Al", "Al", "Al", "Al", "Al", "Al", "Al", "Al", "Al", "Al", "Al", "Al", "Al", "Al", "Al", "Al", "Al", "Al", "Al", "Al", "Al", "Al", "Al", "Al", "Al", "Al", "Al", "Al", "Al", "Al", "Al", "Al", "Al", "Al", "Al", "Al", "Al", "Al", "Al", "Al", "Al", "Al"], "positions_A": [[2.546, 12.792, 19.896], [4.51, 14.99, 22.862], [2.54, 13.232, 22.496], [4.515, 15.373, 20.28], [2.551, 17.165, 19.952], [4.55, 19.309, 22.88], [2.547, 17.579, 22.52], [4.53, 19.706, 20.316], [6.498, 4.108, 19.894], [8.475, 6.282, 22.874], [6.497, 4.543, 22.481], [8.497, 6.658, 20.305], [6.521, 8.469, 19.884], [8.485, 10.609, 22.883], [6.507, 8.861, 22.491], [8.475, 11.023, 20.313], [6.5, 12.763, 19.985], [8.494, 14.984, 22.852], [6.495, 13.239, 22.536], [8.485, 15.332, 20.27], [6.508, 17.115, 19.86], [8.477, 19.313, 22.822], [6.513, 17.562, 22.466], [8.493, 19.742, 20.232], [10.48, 8.407, 19.938], [12.446, 10.645, 22.787], [10.469, 8.881, 22.517], [12.441, 11.026, 20.169], [10.438, 12.815, 19.889], [12.441, 14.945, 22.88], [10.46, 13.216, 22.484], [12.447, 15.356, 20.315], [-4.199, 7.925, 16.957], [-4.644, 10.737, 16.962], [-5.117, 13.568, 17.022], [0.008, 0.01, 16.95], [-0.461, 2.787, 16.96], [-0.928, 5.634, 16.995], [-1.392, 8.45, 16.994], [-1.871, 11.253, 16.939], [-2.33, 14.096, 16.997], [2.329, 3.318, 16.953], [1.84, 6.157, 16.964], [1.405, 8.963, 16.973], [0.911, 11.759, 16.98], [0.482, 14.601, 17.021], [5.115, 3.834, 16.952], [4.642, 6.647, 17.045], [4.215, 9.486, 16.972], [2.562, 10.621, 14.993], [2.096, 13.436, 14.993], [-6.288, 11.9, 14.993], [-1.164, 15.739, 14.993], [6.288, 5.502, 14.993], [-2.096, 3.967, 14.993], [-2.562, 6.782, 14.993], [-3.028, 9.597, 14.993], [-3.494, 12.412, 14.993], [1.164, 1.664, 14.993], [0.699, 4.479, 14.993], [0.233, 7.294, 14.993], [-0.233, 10.109, 14.993], [-0.699, 12.924, 14.993], [3.959, 2.175, 14.993], [3.494, 4.99, 14.993], [3.028, 7.806, 14.993], [1.397, 8.957, 13.008], [0.932, 11.772, 13.008], [0.466, 14.587, 13.008], [-2.329, 14.076, 13.008], [5.124, 3.839, 13.008], [4.658, 6.654, 13.008], [4.192, 9.469, 13.008], [-4.192, 7.934, 13.008], [-4.658, 10.749, 13.008], [0.0, 0.0, 13.008], [-0.466, 2.815, 13.008], [-0.932, 5.63, 13.008], [-1.397, 8.445, 13.008], [-1.863, 11.26, 13.008], [-5.124, 13.564, 13.008], [2.329, 3.327, 13.008], [1.863, 6.142, 13.008], [0.233, 7.294, 11.011], [-0.233, 10.109, 11.011], [-0.699, 12.924, 11.011], [-3.494, 12.412, 11.011], [3.959, 2.175, 11.011], [3.494, 4.99, 11.011], [3.028, 7.806, 11.011], [2.562, 10.621, 11.011], [2.096, 13.436, 11.011], [-1.164, 15.739, 11.011], [6.288, 5.502, 11.011], [-2.096, 3.967, 11.011], [-2.562, 6.782, 11.011], [-3.028, 9.597, 11.011], [-6.288, 11.9, 11.011], [1.164, 1.664, 11.011], [0.699, 4.479, 11.011], [-0.932, 5.63, 9.025], [-1.397, 8.445, 9.025], [-1.863, 11.26, 9.025], [-4.658, 10.749, 9.025], [-5.124, 13.564, 9.025], [2.329, 3.327, 9.025], [1.863, 6.142, 9.025], [1.397, 8.957, 9.025], [0.932, 11.772, 9.025], [-2.329, 14.076, 9.025], [5.124, 3.839, 9.025], [4.658, 6.654, 9.025], [4.192, 9.469, 9.025], [-4.192, 7.934, 9.025], [0.466, 14.587, 9.025], [0.0, 0.0, 9.025], [-0.466, 2.815, 9.025], [-2.096, 3.967, 7.028], [-2.562, 6.782, 7.028], [-3.028, 9.597, 7.028], [2.096, 13.436, 7.028], [-6.288, 11.9, 7.028], [1.164, 1.664, 7.028], [0.699, 4.479, 7.028], [0.233, 7.294, 7.028], [-0.233, 10.109, 7.028], [-3.494, 12.412, 7.028], [3.959, 2.175, 7.028], [3.494, 4.99, 7.028], [3.028, 7.806, 7.028], [2.562, 10.621, 7.028], [-0.699, 12.924, 7.028], [-1.164, 15.739, 7.028], [6.288, 5.502, 7.028]]}}], "run_times": ["starting structure from the learned potential PET-MAD, 2 runs (117 to 134 atoms): 58 to 67 s each on 16 vCPUs (AMD EPYC).", "r²SCAN+rVV10 relaxation in our DFT code, 2 runs (117 to 134 atoms): 118 to 550 s each on 60 vCPUs (AMD EPYC, Intel Xeon).", "r²SCAN+rVV10 single point in our DFT code, 2 runs (117 to 134 atoms): 94 to 99 s each on 60 vCPUs (AMD EPYC, Intel Xeon).", "r²SCAN+rVV10 single points on the whole and its two parts in our DFT code, 2 runs (117 to 134 atoms): 92 to 111 s each on 60 vCPUs (AMD EPYC)."]}